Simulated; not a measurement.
{"formula": "Na4SnO3", "space_group": "Cc", "property": "relaxed structure and formation energy", "method": {"name": "r²SCAN", "program": "dft", "known_error": "On oxides and halides in our tests, it missed measured formation enthalpies by 0.07 eV per atom and volumes by 1% on average. Its competing phases and elements may have used any of our builds. Put on one zero, their energies agreed within 0.13 meV per atom in nine of ten, but about one magnetic run in fifty ended in another state."}, "notes": ["A learned potential took the relaxation's first steps, and DFT finished it. No distortion of lower symmetry was looked for, except any that an order of spins or orbitals brings, so the crystal may be unstable against one.", "The values with spin–orbit coupling rest on a further run, with no atom moved. All the others leave it out.", "The hull is built from a list of measured and predicted phases of these elements, in the same method. Most of those were relaxed by a learned potential and then loosely by DFT, which in a few left the potential's cell as it was.", "A label such as Na1 counts that element's sites, in the structure's order.", "The formation energy is relative to bcc Na, grey Sn and O₂ molecules.", "Our list of phases has no other structure of this formula, so none was compared.", "The gap in r²SCAN is typically 20 to 30% too narrow, by our tests."], "structure": {"cell": {"a": 5.785, "b": 16.627, "c": 5.852, "beta": 110.08}, "sites": [["Na", "4a", 0, 0.0338, 0], ["Na", "4a", 0.017, 0.4565, 0.0328], ["Na", "4a", 0.0184, 0.2467, 0.0049], ["Na", "4a", 0.4681, 0.3591, 0.0601], ["Sn", "4a", 0.0209, 0.3574, 0.5039], ["O", "4a", 0.222, 0.3396, 0.283], ["O", "4a", 0.2541, 0.4343, 0.7408], ["O", "4a", 0.2773, 0.0623, 0.7907]], "relaxed_in": "r²SCAN", "before_relaxation": {"source": "a calculated one from the Materials Project", "space_group": "Cc", "cell": {"a": 5.781, "b": 16.56, "c": 5.847, "beta": 110.04}, "sites": [["Na", "4a", 0, 0.0334, 0], ["Na", "4a", 0.0171, 0.4565, 0.0335], ["Na", "4a", 0.0183, 0.2462, 0.0027], ["Na", "4a", 0.4682, 0.3585, 0.0587], ["Sn", "4a", 0.0205, 0.3568, 0.5035], ["O", "4a", 0.2211, 0.3393, 0.2805], ["O", "4a", 0.2546, 0.4342, 0.7407], ["O", "4a", 0.2759, 0.0622, 0.7907]]}}, "values": {"formation_energy_eV_per_atom": -1.538, "energy_above_hull_meV_per_atom": 0, "cohesive_energy_eV_per_atom": 3.55, "band_gap_eV": 2.13, "gap_is_direct": false, "least_direct_gap_eV": 2.28, "density_g_per_cm3": 3.25, "volume_Å3_per_atom": 16.52, "magnetic_order": "none", "formation_energy_with_spin_orbit_eV_per_atom": -1.536, "band_gap_with_spin_orbit_eV": 2.13, "least_direct_gap_with_spin_orbit_eV": 2.28, "dimensions_of_bonding": 3, "is_polar": true, "nearest_neighbours_Å": {"Sn–O": 2.02, "Na–O": 2.24}, "neighbours": {"Na1": "5 O at 2.36 to 2.69 Å [NaO₅ square pyramid]", "Na2": "5 O at 2.35 to 2.56 Å [distorted NaO₅ square pyramid]", "Na3": "2 O at 2.26 and 2.27 Å (161° apart)", "Na4": "3 O (1 at 2.24, 1 at 2.25 and 1 at 2.26 Å) [NaO₃, with angles of 105, 106 and 107°]", "Sn": "3 O (1 at 2.02, 1 at 2.03 and 1 at 2.04 Å) [SnO₃ trigonal pyramid]", "O1, O2 and O3": "1 Sn at 2.02 to 2.04 Å and 5 Na at 2.24 to 2.69 Å"}, "shortest_distances_of_other_pairs_Å": {"Na–Na": 2.94, "Na–Sn": 3.1}, "lowest_mixture_of_other_formulas": [{"formula": "Na2O", "space_group": "Fm-3m", "share_of_atoms": 0.45, "formation_energy_eV_per_atom": -1.356, "structure_is_from": "the Materials Project"}, {"formula": "Na2SnO3", "space_group": "C2/m", "share_of_atoms": 0.45, "formation_energy_eV_per_atom": -1.925, "structure_is_from": "the Materials Project"}, {"formula": "NaSn", "space_group": "I4_1/acd", "share_of_atoms": 0.1, "formation_energy_eV_per_atom": -0.263, "structure_is_from": "the Materials Project"}], "energy_above_that_mixture_meV_per_atom": -35}, "notes_on_the_results": {"notes": ["Through its 2 to 5 O, each Na shares edges with 0 to 7 Na and 0 to 2 Sn, and corners with 6 to 8 Na (Na–O–Na 85 to 165°) and 1 to 3 Sn. Through its 3 O, Sn shares edges with 3 Na, and corners with 9 Na.", "The relaxed crystal is itself among the listed phases, one from the Materials Project, and the Materials Project or the COD lists a sample in its space group.", "No moments survive from a start with parallel spins.", "The band gap is indirect, from Γ to the zone-boundary point k = (0.5, 0.5, −0.5). The least direct gap lies at the zone-boundary point k = (0.5, 0.5, −0.5). Here k is in the reciprocal axes of the conventional cell."]}, "run_times": {"relaxation_and_ground_state": ["r²SCAN single point, 2 runs (16 atoms): 11 s (24 k-points) and 14 s (40 k-points, spin-polarised) on 4 vCPUs (AMD EPYC).", "r²SCAN single point (16 atoms, 162 k-points): 8 s on 16 vCPUs (AMD EPYC).", "r²SCAN relaxation (16 atoms, 40 k-points, 5 steps): 12 s on 16 vCPUs (AMD EPYC).", "r²SCAN single point with band energies (16 atoms, 40 k-points, bands at 97 k-points): 17 s on 16 vCPUs (AMD EPYC).", "r²SCAN single point with band energies (16 atoms, 40 k-points, bands at 13 k-points): 18 s on 4 vCPUs (AMD EPYC).", "r²SCAN+SOC single point with band energies (16 atoms, 24 k-points, bands at 12 k-points): 18 s on 16 vCPUs (AMD EPYC).", "Together these used 18 vCPU-minutes."]}}